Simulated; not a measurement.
{"formula": "MgIn3", "space_group": "Pm-3m", "property": "vacancy", "of": {"defect": "Mg vacancy", "charge": 0}, "method": {"name": "r²SCAN supercell, relaxed in a fixed cell", "program": "dft", "known_error": "In 25 pure metals the vacancy's energy was 0.3 eV from the measured one on average and up to 1.1 eV off; no alloy or metallic compound was checked, and of magnetic compounds only two oxides, whose O vacancies were 0.3 and 0.9 eV too high."}, "notes": ["It is in a supercell of 48 atoms that repeats every 11.3 Å.", "Its cell was run without spin, so no moment was looked for.", "In the compound the chemical potential of Mg is at most its element's, and wherever it is lower, the vacancy costs less by as much."], "structure": {"cell": {"a": 4.598}, "sites": [["Mg", "1a", 0, 0, 0], ["In", "3c", 0, 0.5, 0.5]], "relaxed_in": "r²SCAN", "starting_structure": "a calculated one from the Materials Project"}, "values": {"formation_energy_with_its_atom_put_in_its_element_eV": 0.27, "the_same_with_no_atom_moved_eV": 0.32, "element_as": "hcp Mg (space group P6_3/mmc)", "change_of_net_moment_muB": null}, "ground_state": {"method": "r²SCAN", "program": "dft", "energy_above_hull_meV_per_atom": 15, "magnetic_order": "none"}, "notes_on_the_results": {"notes": ["Relaxing moves the nearest atoms: 12 In by 0.04 Å inwards.", "A learned potential (PET-OMat) gave DFT its first guess, and found no other low minimum by pushing the atoms around this vacancy."]}, "run_times": {"this_property": ["The learned potential PET-OMat, relaxations of a supercell with a vacancy (47 atoms, 1 defect position): 22 s on 16 vCPUs (AMD EPYC).", "r²SCAN relaxation in a fixed cell, 2 runs (18 k-points, 3 steps): 24 s (48 atoms) and 39 s (47 atoms) on 16 vCPUs (Intel Xeon).", "r²SCAN single point, 2 runs (4 atoms): 7 s (216 k-points) and 32 s (1,500 k-points) on 4 vCPUs (Intel Xeon).", "r²SCAN single point, 2 runs (47 atoms): 23 s (18 k-points) and 72 s (5×5×5 k-mesh) on 16 vCPUs (Intel Xeon).", "Together these used 51 vCPU-minutes.", "Its runs, timed or not, include those on the perfect crystal, but not any shared ones behind its element's energy."]}}